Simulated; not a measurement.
{"material": "amorphous Hf₀.₆Nb₀.₄O₂.₂ on 4H-SiC", "family": "amorphous insulators on GaN and silicon carbide", "design": {"channel": "4H-SiC", "host": "Hf", "guest": "Nb", "share": 0.4, "nitrogen": 0}, "what": "one periodic stack of amorphous Hf₀.₆Nb₀.₄O₂.₂ and 4H-SiC(0001), with two interfaces", "formula": "Hf18Nb12C120H24O78Si120", "method": "Quenched from the melt with the learned potential PET-MAD, and partly relaxed in r²SCAN with the channel's inner planes held. The barriers use this stack's line-up, HSE06 edges for the channel, and dielectric-dependent PBE0 edges for the vibrating glass. The channel is two mirrored halves, whose backs are capped with hydrogen and face each other across a gap.", "check_against_measurements": {"summary": "Barriers for holes were compared with 18 photoemission values from three groups, mostly of simple oxides on GaN. A change of insulator within one group's values was 0.63 eV off, against 1.03 eV for predicting no change, but among the metal oxides alone it was hardly better than predicting no change. Barriers for electrons failed the same check (1.6 eV off, no better than no change), and oxynitrides, the interface's own dipole and the other properties are unchecked.", "properties": {"barrier for holes": {"bar": "missed, with an error in a change of 0.63 eV, where 0.5 was allowed and predicting no change gives 1.03", "least_change_taken_as_resolved": "0.65 eV"}}, "failed": {"barrier for electrons": "an error in a change of 1.63 eV, against a bar of 0.50 and 1.60 for predicting no change"}}, "known_limit": "Against 12 measured cases on GaN and SiC, ten of this method's conduction edges were within about 0.8 eV, as often high as low. MgO's was about 3 eV too low, and that of an oxide of Al and Ti 1.5 eV too high. So a change in the barrier for electrons between insulators was no better than predicting none.", "caveats": ["By our own rule, a cell is partly crystallised if its cations' strongest Bragg peak is over half a perfect crystal's. Glassy ones have 0.15 to 0.4 of it, and some lie between.", "The hybrid's gaps of these glasses can miss those of real films by about 2 eV either way. Silica's is 9.9 eV against a measured 8.9 (Afanas'ev and Stesmans, 2000), and MgO's barriers on GaN are 2.3 eV for holes and 0.1 for electrons, against a measured 1.2 and 2.8 (Supardan and colleagues, 2019)."], "against_photoemission": "This very pair wasn't compared. In the check's HfO₂ on 4H-SiC, the insulator's conduction edge over the channel's valence edge is 0.23 eV above one group's measured value, and the barrier for holes is 0.57 eV above one group's measured value. This design may miss by another amount.", "quench_ps": 13.8, "partly_crystallised": false, "strongest_bragg_peak_of_the_cations": 0.249, "barriers_ev": {"electrons": -0.032, "holes": 2.407}, "r2scan_gap_at_one_k_point_ev": 1.723, "largest_force_left_ev_angstrom": 0.05, "structure_from_learned_potential": {"lattice_angstrom": [[9.228, 5.328, 0.0], [-9.228, 5.328, 0.0], [0.0, 0.0, 46.469]], "sites_fractional": [["Si", 0.9977, 0.4995, 0.5906], ["Si", 0.1645, 0.832, 0.5903], ["Si", 0.0012, 0.001, 0.5878], ["Si", 0.1663, 0.3372, 0.5904], ["Si", 0.3366, 0.6669, 0.5895], ["Si", 0.3328, 0.1677, 0.5889], ["Si", 0.4978, 0.4958, 0.5901], ["Si", 0.6712, 0.8377, 0.5891], ["Si", 0.4994, 0.0007, 0.5892], ["Si", 0.6624, 0.3325, 0.5903], ["Si", 0.8358, 0.6697, 0.5902], ["Si", 0.8371, 0.1679, 0.5907], ["C", 0.1674, 0.6659, 0.5772], ["C", 0.3317, 0.9989, 0.5764], ["C", 0.1667, 0.1701, 0.5762], ["C", 0.3338, 0.5002, 0.5761], ["C", 0.5019, 0.8341, 0.5759], ["C", 0.4995, 0.3332, 0.5751], ["C", 0.6663, 0.6667, 0.5775], ["C", 0.835, 0.0027, 0.5755], ["C", 0.6692, 0.1678, 0.5772], ["C", 0.8319, 0.5005, 0.577], ["C", 0.0008, 0.8341, 0.5754], ["C", 0.9994, 0.3342, 0.5764], ["Si", 0.1667, 0.6664, 0.5361], ["Si", 0.3328, 0.9996, 0.5357], ["Si", 0.1668, 0.1677, 0.5356], ["Si", 0.3332, 0.4998, 0.5357], ["Si", 0.5002, 0.8332, 0.5355], ["Si", 0.5001, 0.3335, 0.5353], ["Si", 0.6665, 0.6664, 0.5361], ["Si", 0.8334, 0.0008, 0.5353], ["Si", 0.6675, 0.1671, 0.5361], ["Si", 0.8329, 0.5, 0.5361], ["Si", 0.0002, 0.8332, 0.5354], ["Si", 0.9997, 0.3333, 0.5358], ["C", 0.1667, 0.5, 0.5221], ["C", 0.3333, 0.8333, 0.5221], ["C", 0.1667, 1.0, 0.5221], ["C", 0.3333, 0.3333, 0.5221], ["C", 0.5, 0.6667, 0.5221], ["C", 0.5, 0.1667, 0.5221], ["C", 0.6667, 0.5, 0.5221], ["C", 0.8333, 0.8333, 0.5221], ["C", 0.6667, 1.0, 0.5221], ["C", 0.8333, 0.3333, 0.5221], ["C", 0.0, 0.6667, 0.5221], ["C", 0.0, 0.1667, 0.5221], ["Si", 0.1667, 0.5, 0.4814], ["Si", 0.3333, 0.8333, 0.4814], ["Si", 0.1667, 1.0, 0.4814], ["Si", 0.3333, 0.3333, 0.4814], ["Si", 0.5, 0.6667, 0.4814], ["Si", 0.5, 0.1667, 0.4814], ["Si", 0.6667, 0.5, 0.4814], ["Si", 0.8333, 0.8333, 0.4814], ["Si", 0.6667, 1.0, 0.4814], ["Si", 0.8333, 0.3333, 0.4814], ["Si", 0.0, 0.6667, 0.4814], ["Si", 0.0, 0.1667, 0.4814], ["C", 0.1667, 0.6667, 0.4678], ["C", 0.3333, 0.0, 0.4678], ["C", 0.1667, 0.1667, 0.4678], ["C", 0.3333, 0.5, 0.4678], ["C", 0.5, 0.8333, 0.4678], ["C", 0.5, 0.3333, 0.4678], ["C", 0.6667, 0.6667, 0.4678], ["C", 0.8333, 0.0, 0.4678], ["C", 0.6667, 0.1667, 0.4678], ["C", 0.8333, 0.5, 0.4678], ["C", 0.0, 0.8333, 0.4678], ["C", 0.0, 0.3333, 0.4678], ["Si", 0.1667, 0.6667, 0.4272], ["Si", 0.3333, 0.0, 0.4272], ["Si", 0.1667, 0.1667, 0.4272], ["Si", 0.3333, 0.5, 0.4272], ["Si", 0.5, 0.8333, 0.4272], ["Si", 0.5, 0.3333, 0.4272], ["Si", 0.6667, 0.6667, 0.4272], ["Si", 0.8333, 0.0, 0.4272], ["Si", 0.6667, 0.1667, 0.4272], ["Si", 0.8333, 0.5, 0.4272], ["Si", 0.0, 0.8333, 0.4272], ["Si", 0.0, 0.3333, 0.4272], ["C", 1.0, 0.5, 0.4138], ["C", 0.1667, 0.8333, 0.4138], ["C", 0.0, 0.0, 0.4138], ["C", 0.1667, 0.3333, 0.4138], ["C", 0.3333, 0.6667, 0.4138], ["C", 0.3333, 0.1667, 0.4138], ["C", 0.5, 0.5, 0.4138], ["C", 0.6667, 0.8333, 0.4138], ["C", 0.5, 1.0, 0.4138], ["C", 0.6667, 0.3333, 0.4138], ["C", 0.8333, 0.6667, 0.4138], ["C", 0.8333, 0.1667, 0.4138], ["Si", 1.0, 0.5, 0.373], ["Si", 0.1667, 0.8333, 0.373], ["Si", 0.0, 0.0, 0.373], ["Si", 0.1667, 0.3333, 0.373], ["Si", 0.3333, 0.6667, 0.373], ["Si", 0.3333, 0.1667, 0.373], ["Si", 0.5, 0.5, 0.373], ["Si", 0.6667, 0.8333, 0.373], ["Si", 0.5, 1.0, 0.373], ["Si", 0.6667, 0.3333, 0.373], ["Si", 0.8333, 0.6667, 0.373], ["Si", 0.8333, 0.1667, 0.373], ["C", 0.1667, 0.6667, 0.3594], ["C", 0.3333, 0.0, 0.3594], ["C", 0.1667, 0.1667, 0.3594], ["C", 0.3333, 0.5, 0.3594], ["C", 0.5, 0.8333, 0.3594], ["C", 0.5, 0.3333, 0.3594], ["C", 0.6667, 0.6667, 0.3594], ["C", 0.8333, 0.0, 0.3594], ["C", 0.6667, 0.1667, 0.3594], ["C", 0.8333, 0.5, 0.3594], ["C", 0.0, 0.8333, 0.3594], ["C", 0.0, 0.3333, 0.3594], ["H", 0.1667, 0.6667, 0.3364], ["H", 0.3333, 0.0, 0.3364], ["H", 0.1667, 0.1667, 0.3364], ["H", 0.3333, 0.5, 0.3364], ["H", 0.5, 0.8333, 0.3364], ["H", 0.5, 0.3333, 0.3364], ["H", 0.6667, 0.6667, 0.3364], ["H", 0.8333, 0.0, 0.3364], ["H", 0.6667, 0.1667, 0.3364], ["H", 0.8333, 0.5, 0.3364], ["H", 0.0, 0.8333, 0.3364], ["H", 0.0, 0.3333, 0.3364], ["Si", 0.9992, 0.501, 0.001], ["Si", 0.1641, 0.8319, 0.0004], ["Si", 0.0007, 0.0014, 0.0006], ["Si", 0.1621, 0.3307, 0.999], ["Si", 0.3271, 0.6659, 0.9995], ["Si", 0.3354, 0.1691, 0.9986], ["Si", 0.5003, 0.5046, 1.0], ["Si", 0.6648, 0.8366, 0.9987], ["Si", 0.4971, 0.0012, 0.9985], ["Si", 0.6681, 0.3384, 0.9994], ["Si", 0.8354, 0.6709, 0.0022], ["Si", 0.8305, 0.1649, 0.0002], ["C", 0.1644, 0.6669, 0.0145], ["C", 0.3323, 0.0009, 0.0126], ["C", 0.1681, 0.1678, 0.013], ["C", 0.3303, 0.4993, 0.0123], ["C", 0.4971, 0.834, 0.0125], ["C", 0.5004, 0.3362, 0.013], ["C", 0.6667, 0.671, 0.0135], ["C", 0.8327, 0.0003, 0.0135], ["C", 0.6649, 0.1683, 0.0125], ["C", 0.8332, 0.5019, 0.0141], ["C", 0.001, 0.8367, 0.0145], ["C", 0.997, 0.3321, 0.0134], ["Si", 0.1665, 0.6669, 0.0545], ["Si", 0.3334, 0.0002, 0.0537], ["Si", 0.1673, 0.167, 0.0538], ["Si", 0.3326, 0.4997, 0.0536], ["Si", 0.4994, 0.8335, 0.0535], ["Si", 0.4999, 0.3337, 0.0538], ["Si", 0.6664, 0.6677, 0.0541], ["Si", 0.8331, 0.9998, 0.0541], ["Si", 0.6662, 0.1669, 0.0537], ["Si", 0.8331, 0.5, 0.0545], ["Si", 0.0004, 0.8342, 0.0546], ["Si", 0.9995, 0.3329, 0.0541], ["C", 0.1667, 0.5, 0.0676], ["C", 0.3333, 0.8333, 0.0676], ["C", 0.1667, 1.0, 0.0676], ["C", 0.3333, 0.3333, 0.0676], ["C", 0.5, 0.6667, 0.0676], ["C", 0.5, 0.1667, 0.0676], ["C", 0.6667, 0.5, 0.0676], ["C", 0.8333, 0.8333, 0.0676], ["C", 0.6667, 1.0, 0.0676], ["C", 0.8333, 0.3333, 0.0676], ["C", 0.0, 0.6667, 0.0676], ["C", 0.0, 0.1667, 0.0676], ["Si", 0.1667, 0.5, 0.1084], ["Si", 0.3333, 0.8333, 0.1084], ["Si", 0.1667, 1.0, 0.1084], ["Si", 0.3333, 0.3333, 0.1084], ["Si", 0.5, 0.6667, 0.1084], ["Si", 0.5, 0.1667, 0.1084], ["Si", 0.6667, 0.5, 0.1084], ["Si", 0.8333, 0.8333, 0.1084], ["Si", 0.6667, 1.0, 0.1084], ["Si", 0.8333, 0.3333, 0.1084], ["Si", 0.0, 0.6667, 0.1084], ["Si", 0.0, 0.1667, 0.1084], ["C", 0.1667, 0.6667, 0.1219], ["C", 0.3333, 0.0, 0.1219], ["C", 0.1667, 0.1667, 0.1219], ["C", 0.3333, 0.5, 0.1219], ["C", 0.5, 0.8333, 0.1219], ["C", 0.5, 0.3333, 0.1219], ["C", 0.6667, 0.6667, 0.1219], ["C", 0.8333, 0.0, 0.1219], ["C", 0.6667, 0.1667, 0.1219], ["C", 0.8333, 0.5, 0.1219], ["C", 0.0, 0.8333, 0.1219], ["C", 0.0, 0.3333, 0.1219], ["Si", 0.1667, 0.6667, 0.1626], ["Si", 0.3333, 0.0, 0.1626], ["Si", 0.1667, 0.1667, 0.1626], ["Si", 0.3333, 0.5, 0.1626], ["Si", 0.5, 0.8333, 0.1626], ["Si", 0.5, 0.3333, 0.1626], ["Si", 0.6667, 0.6667, 0.1626], ["Si", 0.8333, 0.0, 0.1626], ["Si", 0.6667, 0.1667, 0.1626], ["Si", 0.8333, 0.5, 0.1626], ["Si", 0.0, 0.8333, 0.1626], ["Si", 0.0, 0.3333, 0.1626], ["C", 1.0, 0.5, 0.176], ["C", 0.1667, 0.8333, 0.176], ["C", 0.0, 0.0, 0.176], ["C", 0.1667, 0.3333, 0.176], ["C", 0.3333, 0.6667, 0.176], ["C", 0.3333, 0.1667, 0.176], ["C", 0.5, 0.5, 0.176], ["C", 0.6667, 0.8333, 0.176], ["C", 0.5, 1.0, 0.176], ["C", 0.6667, 0.3333, 0.176], ["C", 0.8333, 0.6667, 0.176], ["C", 0.8333, 0.1667, 0.176], ["Si", 1.0, 0.5, 0.2167], ["Si", 0.1667, 0.8333, 0.2167], ["Si", 0.0, 0.0, 0.2167], ["Si", 0.1667, 0.3333, 0.2167], ["Si", 0.3333, 0.6667, 0.2167], ["Si", 0.3333, 0.1667, 0.2167], ["Si", 0.5, 0.5, 0.2167], ["Si", 0.6667, 0.8333, 0.2167], ["Si", 0.5, 1.0, 0.2167], ["Si", 0.6667, 0.3333, 0.2167], ["Si", 0.8333, 0.6667, 0.2167], ["Si", 0.8333, 0.1667, 0.2167], ["C", 0.1667, 0.6667, 0.2303], ["C", 0.3333, 0.0, 0.2303], ["C", 0.1667, 0.1667, 0.2303], ["C", 0.3333, 0.5, 0.2303], ["C", 0.5, 0.8333, 0.2303], ["C", 0.5, 0.3333, 0.2303], ["C", 0.6667, 0.6667, 0.2303], ["C", 0.8333, 0.0, 0.2303], ["C", 0.6667, 0.1667, 0.2303], ["C", 0.8333, 0.5, 0.2303], ["C", 0.0, 0.8333, 0.2303], ["C", 0.0, 0.3333, 0.2303], ["H", 0.1667, 0.6667, 0.2533], ["H", 0.3333, 0.0, 0.2533], ["H", 0.1667, 0.1667, 0.2533], ["H", 0.3333, 0.5, 0.2533], ["H", 0.5, 0.8333, 0.2533], ["H", 0.5, 0.3333, 0.2533], ["H", 0.6667, 0.6667, 0.2533], ["H", 0.8333, 0.0, 0.2533], ["H", 0.6667, 0.1667, 0.2533], ["H", 0.8333, 0.5, 0.2533], ["H", 0.0, 0.8333, 0.2533], ["H", 0.0, 0.3333, 0.2533], ["O", 0.6541, 0.9574, 0.7364], ["O", 0.4337, 0.7805, 0.8552], ["Hf", 0.8586, 0.1029, 0.7588], ["Hf", 0.117, 0.1733, 0.7164], ["O", 0.2627, 0.2787, 0.7479], ["Hf", 0.1274, 0.3677, 0.8766], ["O", 0.3478, 0.1728, 0.9635], ["O", 0.0813, 0.4464, 0.9112], ["O", 0.7719, 0.2378, 0.7518], ["O", 0.9885, 0.8666, 0.8642], ["O", 0.0178, 0.2795, 0.736], ["Nb", 0.9199, 0.3969, 0.7301], ["O", 0.6871, 0.0282, 0.7906], ["O", 0.2584, 0.0919, 0.7164], ["O", 0.8807, 0.3553, 0.6917], ["O", 0.1359, 0.3078, 0.9643], ["O", 0.1649, 0.3571, 0.6257], ["O", 0.0032, 0.1751, 0.6759], ["O", 0.5528, 0.0916, 0.9088], ["Nb", 0.3589, 0.5098, 0.8159], ["O", 0.9635, 0.1707, 0.7975], ["O", 0.8424, 0.6772, 0.9668], ["O", 0.5224, 0.3635, 0.9149], ["O", 0.0596, 0.1624, 0.8528], ["O", 0.6074, 0.6241, 0.8713], ["Hf", 0.9967, 0.3612, 0.6557], ["O", 0.5351, 0.6808, 0.8135], ["Hf", 0.5312, 0.0349, 0.7615], ["Hf", 0.7158, 0.209, 0.8791], ["Nb", 0.8851, 0.1246, 0.8338], ["O", 0.0001, 0.999, 0.9646], ["O", 0.6357, 0.8466, 0.9032], ["O", 0.8536, 0.6868, 0.6251], ["Hf", 0.7296, 0.5543, 0.7085], ["O", 0.9099, 0.6273, 0.6806], ["O", 0.1741, 0.8676, 0.6809], ["O", 0.0532, 0.6888, 0.9174], ["Nb", 0.4823, 0.287, 0.6528], ["Nb", 0.2988, 0.6815, 0.7562], ["O", 0.332, 0.7119, 0.9115], ["O", 0.6241, 0.4347, 0.6761], ["O", 0.3401, 0.8745, 0.7395], ["Nb", 0.4548, 0.6928, 0.8873], ["O", 0.4819, 0.4763, 0.6251], ["Hf", 0.4043, 0.143, 0.9246], ["Hf", 0.6666, 0.5146, 0.9419], ["O", 0.7013, 0.9481, 0.6758], ["O", 0.7764, 0.9202, 0.8406], ["Hf", 0.3395, 0.4883, 0.6552], ["O", 0.9263, 0.8903, 0.6731], ["Hf", 0.6491, 0.9956, 0.9367], ["O", 0.1462, 0.8189, 0.6251], ["O", 0.1749, 0.4842, 0.6756], ["O", 0.4415, 0.8703, 0.6877], ["Nb", 0.1456, 0.608, 0.9364], ["Nb", 0.8771, 0.0121, 0.6533], ["Hf", 0.7972, 0.8048, 0.8815], ["O", 0.9416, 0.9632, 0.9117], ["Nb", 0.4167, 0.2415, 0.7443], ["O", 0.9883, 0.4887, 0.6256], ["Hf", 0.5107, 0.8467, 0.6486], ["O", 0.302, 0.6573, 0.9649], ["O", 0.1373, 0.2272, 0.905], ["O", 0.2885, 0.5251, 0.7799], ["O", 0.8009, 0.6794, 0.9141], ["O", 0.005, 0.5045, 0.9657], ["O", 0.4974, 0.9886, 0.624], ["O", 0.3496, 0.4811, 0.8844], ["O", 0.6637, 0.3535, 0.8673], ["O", 0.669, 0.0795, 0.8458], ["O", 0.4145, 0.8355, 0.788], ["Hf", 0.0005, 0.826, 0.937], ["O", 0.5594, 0.4242, 0.735], ["O", 0.8217, 0.1448, 0.911], ["O", 0.3361, 0.3199, 0.6738], ["O", 0.9568, 0.0172, 0.7364], ["O", 0.8589, 0.1683, 0.6269], ["O", 0.2087, 0.4865, 0.8391], ["O", 0.5036, 0.0108, 0.9629], ["O", 0.7128, 0.7315, 0.7157], ["O", 0.6629, 0.8536, 0.9636], ["O", 0.3592, 0.6707, 0.6252], ["O", 0.3365, 0.1743, 0.6234], ["O", 0.423, 0.6699, 0.7304], ["Hf", 0.5013, 0.3928, 0.8704], ["Nb", 0.3459, 0.9751, 0.7002], ["O", 0.1473, 0.8181, 0.9655], ["O", 0.6858, 0.8619, 0.6247], ["O", 0.5009, 0.6722, 0.6739], ["O", 0.8474, 0.5203, 0.7368], ["Nb", 0.5933, 0.803, 0.7086], ["Hf", 0.9941, 0.1581, 0.9375], ["Hf", 0.1284, 0.0531, 0.8823], ["O", 0.8235, 0.147, 0.9643], ["O", 0.454, 0.1612, 0.7773], ["O", 0.1126, 0.5704, 0.7432], ["O", 0.6779, 0.3601, 0.9641], ["Hf", 0.5665, 0.8783, 0.821], ["O", 0.1977, 0.9859, 0.9171], ["O", 0.9183, 0.2936, 0.8581], ["O", 0.5089, 0.1348, 0.7254], ["Nb", 0.9989, 0.7746, 0.6556], ["O", 0.9937, 0.9991, 0.623], ["O", 0.4113, 0.379, 0.8295], ["O", 0.6373, 0.3214, 0.6249], ["O", 0.4492, 0.12, 0.6715], ["O", 0.3489, 0.1786, 0.8794], ["O", 0.519, 0.5227, 0.9649]]}, "structure_after_r2scan": {"lattice_angstrom": [[9.228, 5.328, 0.0], [-9.228, 5.328, 0.0], [0.0, 0.0, 46.469]], "sites_fractional": [["Si", 0.9985, 0.4986, 0.5906], ["Si", 0.1659, 0.8314, 0.5902], ["Si", 0.0026, 0.0004, 0.5872], ["Si", 0.167, 0.3363, 0.5903], ["Si", 0.3376, 0.666, 0.5898], ["Si", 0.3328, 0.1665, 0.5891], ["Si", 0.4981, 0.4941, 0.5904], ["Si", 0.6725, 0.8368, 0.589], ["Si", 0.5001, 0.9992, 0.5896], ["Si", 0.6629, 0.3309, 0.5903], ["Si", 0.8367, 0.6685, 0.5903], ["Si", 0.8378, 0.1666, 0.5905], ["C", 0.1683, 0.6651, 0.5774], ["C", 0.3328, 0.9985, 0.5766], ["C", 0.1678, 0.1697, 0.5761], ["C", 0.3348, 0.4994, 0.5764], ["C", 0.5026, 0.8333, 0.5761], ["C", 0.4999, 0.332, 0.5754], ["C", 0.6668, 0.6653, 0.5778], ["C", 0.8359, 0.0017, 0.5754], ["C", 0.6695, 0.1665, 0.5775], ["C", 0.8322, 0.4992, 0.5773], ["C", 0.0016, 0.8329, 0.5755], ["C", 0.0001, 0.3336, 0.5765], ["Si", 0.167, 0.6662, 0.5361], ["Si", 0.333, 0.9995, 0.5358], ["Si", 0.1671, 0.1678, 0.5355], ["Si", 0.3334, 0.4996, 0.5357], ["Si", 0.5003, 0.833, 0.5355], ["Si", 0.5, 0.3332, 0.5354], ["Si", 0.6664, 0.666, 0.5361], ["Si", 0.8335, 0.0006, 0.5351], ["Si", 0.6675, 0.1668, 0.5361], ["Si", 0.8329, 0.4997, 0.5361], ["Si", 0.0003, 0.8329, 0.5353], ["Si", 0.9998, 0.3332, 0.5358], ["C", 0.1667, 0.5, 0.5221], ["C", 0.3333, 0.8333, 0.5221], ["C", 0.1667, 1.0, 0.5221], ["C", 0.3333, 0.3333, 0.5221], ["C", 0.5, 0.6667, 0.5221], ["C", 0.5, 0.1667, 0.5221], ["C", 0.6667, 0.5, 0.5221], ["C", 0.8333, 0.8333, 0.5221], ["C", 0.6667, 1.0, 0.5221], ["C", 0.8333, 0.3333, 0.5221], ["C", 0.0, 0.6667, 0.5221], ["C", 0.0, 0.1667, 0.5221], ["Si", 0.1667, 0.5, 0.4814], ["Si", 0.3333, 0.8333, 0.4814], ["Si", 0.1667, 1.0, 0.4814], ["Si", 0.3333, 0.3333, 0.4814], ["Si", 0.5, 0.6667, 0.4814], ["Si", 0.5, 0.1667, 0.4814], ["Si", 0.6667, 0.5, 0.4814], ["Si", 0.8333, 0.8333, 0.4814], ["Si", 0.6667, 1.0, 0.4814], ["Si", 0.8333, 0.3333, 0.4814], ["Si", 0.0, 0.6667, 0.4814], ["Si", 0.0, 0.1667, 0.4814], ["C", 0.1667, 0.6667, 0.4678], ["C", 0.3333, 0.0, 0.4678], ["C", 0.1667, 0.1667, 0.4678], ["C", 0.3333, 0.5, 0.4678], ["C", 0.5, 0.8333, 0.4678], ["C", 0.5, 0.3333, 0.4678], ["C", 0.6667, 0.6667, 0.4678], ["C", 0.8333, 0.0, 0.4678], ["C", 0.6667, 0.1667, 0.4678], ["C", 0.8333, 0.5, 0.4678], ["C", 0.0, 0.8333, 0.4678], ["C", 0.0, 0.3333, 0.4678], ["Si", 0.1667, 0.6667, 0.4272], ["Si", 0.3333, 0.0, 0.4272], ["Si", 0.1667, 0.1667, 0.4272], ["Si", 0.3333, 0.5, 0.4272], ["Si", 0.5, 0.8333, 0.4272], ["Si", 0.5, 0.3333, 0.4272], ["Si", 0.6667, 0.6667, 0.4272], ["Si", 0.8333, 0.0, 0.4272], ["Si", 0.6667, 0.1667, 0.4272], ["Si", 0.8333, 0.5, 0.4272], ["Si", 0.0, 0.8333, 0.4272], ["Si", 0.0, 0.3333, 0.4272], ["C", 1.0, 0.5, 0.4138], ["C", 0.1667, 0.8333, 0.4138], ["C", 0.0, 0.0, 0.4138], ["C", 0.1667, 0.3333, 0.4138], ["C", 0.3333, 0.6667, 0.4138], ["C", 0.3333, 0.1667, 0.4138], ["C", 0.5, 0.5, 0.4138], ["C", 0.6667, 0.8333, 0.4138], ["C", 0.5, 1.0, 0.4138], ["C", 0.6667, 0.3333, 0.4138], ["C", 0.8333, 0.6667, 0.4138], ["C", 0.8333, 0.1667, 0.4138], ["Si", 1.0, 0.5, 0.373], ["Si", 0.1667, 0.8333, 0.373], ["Si", 0.0, 0.0, 0.373], ["Si", 0.1667, 0.3333, 0.373], ["Si", 0.3333, 0.6667, 0.373], ["Si", 0.3333, 0.1667, 0.373], ["Si", 0.5, 0.5, 0.373], ["Si", 0.6667, 0.8333, 0.373], ["Si", 0.5, 1.0, 0.373], ["Si", 0.6667, 0.3333, 0.373], ["Si", 0.8333, 0.6667, 0.373], ["Si", 0.8333, 0.1667, 0.373], ["C", 0.1667, 0.6667, 0.3594], ["C", 0.3333, 0.0, 0.3594], ["C", 0.1667, 0.1667, 0.3594], ["C", 0.3333, 0.5, 0.3594], ["C", 0.5, 0.8333, 0.3594], ["C", 0.5, 0.3333, 0.3594], ["C", 0.6667, 0.6667, 0.3594], ["C", 0.8333, 0.0, 0.3594], ["C", 0.6667, 0.1667, 0.3594], ["C", 0.8333, 0.5, 0.3594], ["C", 0.0, 0.8333, 0.3594], ["C", 0.0, 0.3333, 0.3594], ["H", 0.1667, 0.6667, 0.3364], ["H", 0.3333, 0.0, 0.3364], ["H", 0.1667, 0.1667, 0.3364], ["H", 0.3333, 0.5, 0.3364], ["H", 0.5, 0.8333, 0.3364], ["H", 0.5, 0.3333, 0.3364], ["H", 0.6667, 0.6667, 0.3364], ["H", 0.8333, 0.0, 0.3364], ["H", 0.6667, 0.1667, 0.3364], ["H", 0.8333, 0.5, 0.3364], ["H", 0.0, 0.8333, 0.3364], ["H", 0.0, 0.3333, 0.3364], ["Si", 0.9986, 0.4995, 0.0011], ["Si", 0.1636, 0.8319, 0.001], ["Si", 0.0001, 0.9996, 0.0007], ["Si", 0.1616, 0.3291, 0.9989], ["Si", 0.3262, 0.6644, 0.9994], ["Si", 0.3353, 0.1676, 0.9987], ["Si", 0.5001, 0.5027, 1.0], ["Si", 0.664, 0.8346, 0.999], ["Si", 0.4968, 0.9999, 0.9986], ["Si", 0.6676, 0.3364, 0.9997], ["Si", 0.8348, 0.6692, 0.0023], ["Si", 0.8303, 0.1632, 0.9999], ["C", 0.164, 0.6659, 0.0144], ["C", 0.3326, 0.0002, 0.0128], ["C", 0.1678, 0.1666, 0.0128], ["C", 0.3301, 0.4982, 0.0121], ["C", 0.4961, 0.8324, 0.0123], ["C", 0.4999, 0.3347, 0.0131], ["C", 0.6661, 0.6693, 0.0135], ["C", 0.8324, 0.999, 0.0135], ["C", 0.6649, 0.1668, 0.0123], ["C", 0.8329, 0.5005, 0.0141], ["C", 0.9996, 0.8352, 0.0147], ["C", 0.9967, 0.3309, 0.0132], ["Si", 0.1664, 0.6665, 0.0544], ["Si", 0.3335, 0.0001, 0.0537], ["Si", 0.1672, 0.1667, 0.0538], ["Si", 0.3325, 0.4993, 0.0535], ["Si", 0.4989, 0.8331, 0.0535], ["Si", 0.4998, 0.3334, 0.0538], ["Si", 0.6664, 0.6675, 0.0541], ["Si", 0.8331, 0.9995, 0.054], ["Si", 0.6662, 0.1666, 0.0537], ["Si", 0.8332, 0.4997, 0.0545], ["Si", 1.0, 0.8339, 0.0547], ["Si", 0.9993, 0.3325, 0.054], ["C", 0.1667, 0.5, 0.0676], ["C", 0.3333, 0.8333, 0.0676], ["C", 0.1667, 1.0, 0.0676], ["C", 0.3333, 0.3333, 0.0676], ["C", 0.5, 0.6667, 0.0676], ["C", 0.5, 0.1667, 0.0676], ["C", 0.6667, 0.5, 0.0676], ["C", 0.8333, 0.8333, 0.0676], ["C", 0.6667, 1.0, 0.0676], ["C", 0.8333, 0.3333, 0.0676], ["C", 0.0, 0.6667, 0.0676], ["C", 0.0, 0.1667, 0.0676], ["Si", 0.1667, 0.5, 0.1084], ["Si", 0.3333, 0.8333, 0.1084], ["Si", 0.1667, 1.0, 0.1084], ["Si", 0.3333, 0.3333, 0.1084], ["Si", 0.5, 0.6667, 0.1084], ["Si", 0.5, 0.1667, 0.1084], ["Si", 0.6667, 0.5, 0.1084], ["Si", 0.8333, 0.8333, 0.1084], ["Si", 0.6667, 1.0, 0.1084], ["Si", 0.8333, 0.3333, 0.1084], ["Si", 0.0, 0.6667, 0.1084], ["Si", 0.0, 0.1667, 0.1084], ["C", 0.1667, 0.6667, 0.1219], ["C", 0.3333, 0.0, 0.1219], ["C", 0.1667, 0.1667, 0.1219], ["C", 0.3333, 0.5, 0.1219], ["C", 0.5, 0.8333, 0.1219], ["C", 0.5, 0.3333, 0.1219], ["C", 0.6667, 0.6667, 0.1219], ["C", 0.8333, 0.0, 0.1219], ["C", 0.6667, 0.1667, 0.1219], ["C", 0.8333, 0.5, 0.1219], ["C", 0.0, 0.8333, 0.1219], ["C", 0.0, 0.3333, 0.1219], ["Si", 0.1667, 0.6667, 0.1626], ["Si", 0.3333, 0.0, 0.1626], ["Si", 0.1667, 0.1667, 0.1626], ["Si", 0.3333, 0.5, 0.1626], ["Si", 0.5, 0.8333, 0.1626], ["Si", 0.5, 0.3333, 0.1626], ["Si", 0.6667, 0.6667, 0.1626], ["Si", 0.8333, 0.0, 0.1626], ["Si", 0.6667, 0.1667, 0.1626], ["Si", 0.8333, 0.5, 0.1626], ["Si", 0.0, 0.8333, 0.1626], ["Si", 0.0, 0.3333, 0.1626], ["C", 1.0, 0.5, 0.176], ["C", 0.1667, 0.8333, 0.176], ["C", 0.0, 0.0, 0.176], ["C", 0.1667, 0.3333, 0.176], ["C", 0.3333, 0.6667, 0.176], ["C", 0.3333, 0.1667, 0.176], ["C", 0.5, 0.5, 0.176], ["C", 0.6667, 0.8333, 0.176], ["C", 0.5, 1.0, 0.176], ["C", 0.6667, 0.3333, 0.176], ["C", 0.8333, 0.6667, 0.176], ["C", 0.8333, 0.1667, 0.176], ["Si", 1.0, 0.5, 0.2167], ["Si", 0.1667, 0.8333, 0.2167], ["Si", 0.0, 0.0, 0.2167], ["Si", 0.1667, 0.3333, 0.2167], ["Si", 0.3333, 0.6667, 0.2167], ["Si", 0.3333, 0.1667, 0.2167], ["Si", 0.5, 0.5, 0.2167], ["Si", 0.6667, 0.8333, 0.2167], ["Si", 0.5, 1.0, 0.2167], ["Si", 0.6667, 0.3333, 0.2167], ["Si", 0.8333, 0.6667, 0.2167], ["Si", 0.8333, 0.1667, 0.2167], ["C", 0.1667, 0.6667, 0.2303], ["C", 0.3333, 0.0, 0.2303], ["C", 0.1667, 0.1667, 0.2303], ["C", 0.3333, 0.5, 0.2303], ["C", 0.5, 0.8333, 0.2303], ["C", 0.5, 0.3333, 0.2303], ["C", 0.6667, 0.6667, 0.2303], ["C", 0.8333, 0.0, 0.2303], ["C", 0.6667, 0.1667, 0.2303], ["C", 0.8333, 0.5, 0.2303], ["C", 0.0, 0.8333, 0.2303], ["C", 0.0, 0.3333, 0.2303], ["H", 0.1667, 0.6667, 0.2533], ["H", 0.3333, 0.0, 0.2533], ["H", 0.1667, 0.1667, 0.2533], ["H", 0.3333, 0.5, 0.2533], ["H", 0.5, 0.8333, 0.2533], ["H", 0.5, 0.3333, 0.2533], ["H", 0.6667, 0.6667, 0.2533], ["H", 0.8333, 0.0, 0.2533], ["H", 0.6667, 0.1667, 0.2533], ["H", 0.8333, 0.5, 0.2533], ["H", 0.0, 0.8333, 0.2533], ["H", 0.0, 0.3333, 0.2533], ["O", 0.6738, 0.9517, 0.7367], ["O", 0.4395, 0.7801, 0.8553], ["Hf", 0.8854, 0.1028, 0.7579], ["Hf", 0.1482, 0.1903, 0.7145], ["O", 0.2861, 0.2815, 0.7482], ["Hf", 0.1239, 0.3508, 0.8756], ["O", 0.3489, 0.1707, 0.9636], ["O", 0.0732, 0.4254, 0.9105], ["O", 0.7906, 0.2308, 0.752], ["O", 0.9898, 0.8532, 0.865], ["O", 0.0405, 0.2849, 0.735], ["Nb", 0.9319, 0.3916, 0.729], ["O", 0.7145, 0.0233, 0.792], ["O", 0.2756, 0.0925, 0.7173], ["O", 0.8803, 0.3438, 0.6912], ["O", 0.1354, 0.3073, 0.964], ["O", 0.1664, 0.3555, 0.6258], ["O", 0.0077, 0.1725, 0.6749], ["O", 0.5531, 0.0834, 0.9083], ["Nb", 0.3531, 0.4858, 0.8143], ["O", 0.987, 0.1677, 0.7966], ["O", 0.8412, 0.673, 0.9668], ["O", 0.5228, 0.3566, 0.9149], ["O", 0.0543, 0.1469, 0.8525], ["O", 0.6087, 0.6116, 0.8721], ["Hf", 0.9987, 0.3579, 0.6549], ["O", 0.5256, 0.6586, 0.8156], ["Hf", 0.5541, 0.034, 0.7613], ["Hf", 0.7146, 0.1944, 0.878], ["Nb", 0.8821, 0.1124, 0.831], ["O", 0.0004, 0.9964, 0.9646], ["O", 0.6336, 0.8333, 0.9034], ["O", 0.8557, 0.6841, 0.6254], ["Hf", 0.7401, 0.548, 0.7081], ["O", 0.9164, 0.6175, 0.6801], ["O", 0.1804, 0.8584, 0.6818], ["O", 0.0641, 0.6841, 0.9184], ["Nb", 0.4837, 0.2827, 0.6524], ["Nb", 0.3076, 0.6793, 0.7551], ["O", 0.3279, 0.6857, 0.9104], ["O", 0.6191, 0.4319, 0.6767], ["O", 0.3523, 0.8759, 0.7398], ["Nb", 0.4565, 0.6801, 0.8859], ["O", 0.4809, 0.471, 0.6256], ["Hf", 0.4062, 0.1365, 0.9252], ["Hf", 0.6664, 0.5087, 0.9421], ["O", 0.7096, 0.9425, 0.6759], ["O", 0.7805, 0.9094, 0.8401], ["Hf", 0.3404, 0.4848, 0.6555], ["O", 0.9347, 0.8855, 0.6719], ["Hf", 0.6485, 0.9893, 0.9367], ["O", 0.1512, 0.8204, 0.6253], ["O", 0.1753, 0.4812, 0.6758], ["O", 0.456, 0.874, 0.688], ["Nb", 0.1435, 0.5882, 0.9358], ["Nb", 0.8841, 0.0107, 0.6526], ["Hf", 0.7994, 0.7939, 0.8823], ["O", 0.942, 0.9552, 0.9115], ["Nb", 0.4363, 0.2369, 0.7452], ["O", 0.9901, 0.4886, 0.6258], ["Hf", 0.5159, 0.8443, 0.6482], ["O", 0.2999, 0.654, 0.9646], ["O", 0.1386, 0.2173, 0.9047], ["O", 0.2931, 0.5246, 0.7783], ["O", 0.807, 0.6697, 0.914], ["O", 0.0035, 0.5002, 0.9657], ["O", 0.4993, 0.9862, 0.6245], ["O", 0.347, 0.4663, 0.8821], ["O", 0.663, 0.3399, 0.867], ["O", 0.6657, 0.0649, 0.8447], ["O", 0.4364, 0.8356, 0.7867], ["Hf", 0.0042, 0.8207, 0.9375], ["O", 0.5787, 0.4196, 0.7364], ["O", 0.8209, 0.1345, 0.9102], ["O", 0.3281, 0.313, 0.6757], ["O", 0.9865, 0.027, 0.7339], ["O", 0.8597, 0.1653, 0.6268], ["O", 0.208, 0.4707, 0.8374], ["O", 0.5039, 0.0088, 0.9627], ["O", 0.722, 0.7236, 0.715], ["O", 0.6612, 0.8499, 0.9639], ["O", 0.3616, 0.6684, 0.6256], ["O", 0.3347, 0.1726, 0.6239], ["O", 0.4346, 0.6697, 0.7297], ["Hf", 0.5008, 0.3795, 0.8702], ["Nb", 0.3516, 0.969, 0.7008], ["O", 0.1471, 0.8237, 0.9665], ["O", 0.6899, 0.8607, 0.6247], ["O", 0.5036, 0.6682, 0.6738], ["O", 0.8584, 0.5123, 0.7366], ["Nb", 0.6061, 0.8006, 0.708], ["Hf", 0.9957, 0.1539, 0.9375], ["Hf", 0.1289, 0.0427, 0.882], ["O", 0.8237, 0.1433, 0.9639], ["O", 0.4761, 0.1568, 0.7781], ["O", 0.1247, 0.5709, 0.7408], ["O", 0.6769, 0.3561, 0.9643], ["Hf", 0.572, 0.8644, 0.821], ["O", 0.1992, 0.9811, 0.9176], ["O", 0.9155, 0.2784, 0.8559], ["O", 0.5267, 0.1318, 0.7256], ["Nb", 0.003, 0.7673, 0.655], ["O", 0.9994, 0.0013, 0.6224], ["O", 0.411, 0.3606, 0.8288], ["O", 0.637, 0.3178, 0.6252], ["O", 0.4515, 0.1195, 0.6721], ["O", 0.3491, 0.1681, 0.8793], ["O", 0.5197, 0.5178, 0.9648]]}, "definitions": "The barrier for holes is the channel's valence edge less the insulator's, and that for electrons is the insulator's conduction edge less the channel's. By our own rule, the glass's valence edge passes over one filled level for every 20 anions, which in oxides usually puts it 0.2 to 0.7 eV under the highest, and with nitrogen can put it further. Its conduction edge passes over up to as many empty levels that are spread over fewer than ten atoms.", "run_times": ["r²SCAN and HSE06 on the channel's crystal (8 atoms): 8 s on 16 vCPUs (Intel Xeon).", "melt, quench and vibrations of the glass with PET-MAD, 6 runs (96 atoms): 1,964 to 2,461 s each on 4 vCPUs (AMD EPYC).", "r²SCAN relaxation of the glass in the DFT code, 6 runs (96 atoms): 124 to 821 s each on 16 vCPUs (AMD EPYC).", "levels of the glass in the DFT code, once with HSE06 and twice with dielectric-dependent PBE0, 6 runs (96 atoms): 454 to 756 s each on 16 vCPUs (AMD EPYC, Intel Xeon).", "melt and quench of the insulator on the channel with PET-MAD, 10 runs (276 atoms): 1,197 to 3,746 s each on 16 vCPUs (AMD EPYC, Intel Xeon).", "r²SCAN relaxation of the stack in the DFT code, 10 runs (372 atoms): 274 to 1,148 s each on 16 vCPUs (AMD EPYC, Intel Xeon)."]}